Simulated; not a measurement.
{"formula": "KNO2", "space_group": "Cm", "property": "Seebeck coefficient against doping and temperature", "of": {"carriers": "electrons"}, "method": {"name": "Boltzmann equation at a constant relaxation time, on HSE06's bands with spin–orbit coupling, as our own script fitted them to its levels and r²SCAN's", "program": "The DFT code and BoltzTraP2 26.3.1", "known_error": "In our only tests with gaps over 1 eV in r²SCAN, on three oxides and TiCoSb, whose gaps reach 2.2 eV, it fell short of all 14 measured coefficients, typically by a third."}, "notes": ["BoltzTraP2 interpolated the bands from 234 k-points that symmetry leaves distinct, and misses further points near the edges by about 1 meV.", "Each mass is that of one parabolic band with as many electrons and the same conductivity or Seebeck coefficient.", "The values without an axis are for grains of all orientations side by side. In so low a symmetry the axes are the conductivity's principal ones, which are found anew at each doping and temperature.", "While one sign of carrier conducts, the coefficient depends on how the relaxation time changes with energy, and not on its length. The second set of values has scattering in proportion to the density of states, which in doped crystals missed measurements by more, nearly always falling short, and sometimes had the wrong sign.", "Doping only moves the Fermi level in the static crystal's bands, which is crude at 10²¹ per cm³. Phonon drag and polarons are left out, and whether the crystal can be so doped or so heated isn't calculated.", "The remaining notes are on the crystal's structure and ground state.", "The gap in r²SCAN is typically 20 to 30% too narrow, by our tests."], "caution": "Some of these results are doubtful; see the notes after them.", "structure": {"cell": {"a": 6.912, "b": 5.713, "c": 4.098, "beta": 116.6}, "sites": [["K", "2a", 0, 0, 0], ["N", "2a", 0.479, 0, 0.4173], ["O", "4b", 0.0757, 0.3143, 0.566]], "relaxed_in": "r²SCAN", "starting_structure": "a calculated one from the Materials Project"}, "values": {"net_doping_per_cm3": [1e+18, 1e+19, 1e+20, 1e+21], "seebeck_coefficient_microvolt_per_K": {"300 K": [-788, -590, -392, -197], "600 K": [-840, -642, -444, -245], "900 K": [-859, -660, -462, -262]}, "seebeck_coefficient_with_scattering_by_density_of_states_microvolt_per_K": {"300 K": [-746, -548, -351, -162], "600 K": [-813, -614, -416, -218], "900 K": [-841, -643, -444, -245]}, "seebeck_coefficient_by_axis_microvolt_per_K": {"best conducting": {"300 K": [-788, -589, -391, -196], "600 K": [-841, -643, -444, -246], "900 K": [-861, -662, -464, -264]}, "second": {"300 K": [-788, -590, -392, -197], "600 K": [-837, -639, -440, -241], "900 K": [-854, -656, -457, -257]}, "third": {"300 K": [-788, -590, -392, -200], "600 K": [-853, -655, -456, -259], "900 K": [-873, -674, -476, -276]}}, "conductivity_over_relaxation_time_1e18_per_ohm_m_s": {"300 K": [0.0035, 0.035, 0.35, 3.3], "600 K": [0.0024, 0.024, 0.24, 2.3], "900 K": [0.0017, 0.017, 0.17, 1.6]}, "conductivity_over_relaxation_time_by_axis_1e18_per_ohm_m_s": {"best conducting": {"300 K": [0.0053, 0.053, 0.53, 5.0], "600 K": [0.0036, 0.036, 0.36, 3.4], "900 K": [0.0026, 0.026, 0.26, 2.5]}, "second": {"300 K": [0.0045, 0.045, 0.44, 4.2], "600 K": [0.003, 0.03, 0.3, 2.8], "900 K": [0.0021, 0.021, 0.21, 2.0]}, "third": {"300 K": [0.00075, 0.0075, 0.075, 0.69], "600 K": [0.00054, 0.0054, 0.054, 0.52], "900 K": [0.00041, 0.0041, 0.041, 0.4]}}, "fermi_level_above_the_conduction_band_bottom_eV": {"300 K": [-0.18, -0.12, -0.06, 0.01], "600 K": [-0.42, -0.3, -0.18, -0.05], "900 K": [-0.67, -0.49, -0.31, -0.12]}, "conductivity_mass_in_electron_masses": {"300 K": [8.0, 8.0, 8.1, 8.6], "600 K": [12, 12, 12, 13], "900 K": [17, 17, 17, 17]}, "seebeck_mass_in_electron_masses": {"300 K": [9.8, 9.8, 9.7, 9.3], "600 K": [7.3, 7.3, 7.3, 7.0], "900 K": [5.6, 5.6, 5.6, 5.4]}, "highest_power_factor_over_relaxation_time_1e10_W_per_m_K2_s": {"300 K": 13, "600 K": 13, "900 K": 11}, "doping_at_that_power_factor_per_cm3": {"300 K": 1e+21, "600 K": 1e+21, "900 K": 1e+21}, "seebeck_coefficient_at_that_power_factor_microvolt_per_K": {"300 K": -197, "600 K": -245, "900 K": -262}, "gap_of_these_bands_eV": 4.54}, "ground_state": {"method": "r²SCAN", "program": "dft", "energy_above_hull_meV_per_atom": 16, "magnetic_order": "none"}, "notes_on_the_results": {"notes": ["The electrons are so heavy that they may hop rather than move in bands, which the calculation assumes.", "The bands are r²SCAN's, corrected by a fit to HSE06's own levels at 72 k-points. Near the edges the fit misses a point that is left out of it by about 1 meV, on average.", "The bands have a gap of 4.54 eV, against a gap of 2.99 eV in r²SCAN with spin–orbit coupling.", "Within 0.3 eV of their bottom, the conduction bands have minima at a point near k = (0.17, 0, −0.31) (2 valleys). Here k is in the reciprocal axes of the conventional cell. Valleys with a barrier of under 15 meV between them count as one.", "The highest power factor is sought among the dopings of 10¹⁷ to 10²¹ per cm³ that give the coefficient the carriers' own sign, and leave the Fermi level within 0.5 eV of the gap. At 300, 600 and 900 K it is still rising at one of those limits."]}, "run_times": {"this_property": ["r²SCAN+SOC single point with band energies, 2 runs (4 atoms, 120 k-points): 8 s (bands at 152 k-points) and 8 s (bands at 122 k-points) on 16 vCPUs (AMD EPYC).", "r²SCAN+SOC single point with band energies (4 atoms, 120 k-points, bands at 24 k-points): 10 s on 4 vCPUs (AMD EPYC).", "Gaussian-process model of a hybrid's correction to the bands, 3 runs: 1 s each on 4 vCPUs (Intel Xeon), summing to 3 s.", "HSE06+SOC single point with band energies, 2 runs (4 atoms, 75 k-points, light settings): 19 s (bands at 20 k-points) and 22 s (bands at 28 k-points) on 16 vCPUs (AMD EPYC).", "BoltzTraP2, band interpolation and Boltzmann transport (4 atoms, 6 bands, 234 irreducible k-points): 6 s on 4 vCPUs (Intel Xeon).", "BoltzTraP2, band interpolation and search for valleys (4 atoms, 6 bands, 234 irreducible k-points): 2 s on 4 vCPUs (Intel Xeon).", "Together these used 17 vCPU-minutes."]}}